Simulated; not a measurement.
{"formula": "Pb4SeS3", "space_group": "Cmmm", "property": "spin–orbit splittings at the band edges", "method": {"name": "r²SCAN with spin–orbit coupling", "program": "dft", "known_error": "In our tests on 11 semiconductors with no atom heavier than tellurium, r²SCAN's split-off energies were typically 5% under the measured ones (in Carrier and Wei, arXiv:cond-mat/0403409), while its gaps are usually too narrow, and its spin splittings have had only one test against measurement (Sakano et al., arXiv:1205.3005)."}, "notes": ["The bands, and so the gap, were made self-consistent with spin–orbit coupling, with no atom moved.", "The remaining notes are on the crystal's structure and ground state.", "Without spin–orbit coupling, the gap in r²SCAN+rVV10 of a compound of Pb, Bi or Po can be far wider than the real one, as it is in PbTe and Bi₂Te₃.", "With spin–orbit coupling a gap in r²SCAN+rVV10 is usually too narrow, so it needn't be nearer the real one than the gap without."], "values": {"r²SCAN_gap_without_the_coupling_eV": 0.55, "r²SCAN_gap_with_the_coupling_eV": 0.0}, "structure": {"cell": {"a": 8.473, "b": 11.985, "c": 4.237}, "sites": [["Pb", "4g", 0.2437, 0, 0], ["Pb", "4j", 0, 0.247, 0.5], ["Se", "2c", 0.5, 0, 0.5], ["S", "2d", 0, 0, 0.5], ["S", "4e", 0.25, 0.25, 0]], "relaxed_in": "r²SCAN+rVV10", "starting_structure": "a calculated one from the Alexandria database"}, "ground_state": {"method": "r²SCAN+rVV10", "program": "dft", "energy_above_hull_meV_per_atom": 5, "magnetic_order": "none"}, "notes_on_the_results": {"notes": ["With the coupling any gap is under 0.05 eV in this functional, so there are no band edges to tell of.", "HSE06 with the coupling keeps a gap, of 0.19 eV."]}, "run_times": {"this_property": ["r²SCAN single point, 2 runs (8 atoms): 6 s (54 k-points) and 15 s (225 k-points) on 4 vCPUs.", "r²SCAN single point with band energies (8 atoms, 120 k-points, bands at 116 k-points): 4 s on 16 vCPUs (AMD EPYC).", "r²SCAN single point with band energies (8 atoms, 120 k-points, bands at 30 k-points): 10 s on 4 vCPUs (Intel Xeon).", "r²SCAN+SOC single point with band energies (8 atoms, 80 k-points, with a search for the band edges over many further k-points): 20 s on 16 vCPUs (Intel Xeon).", "Together these used 8.5 vCPU-minutes."]}}